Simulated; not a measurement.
{"formula": "Ba2LaPdO6", "space_group": "Fm-3m", "property": "optical response and colour of a metal", "method": {"name": "r²SCAN", "program": "dft", "known_error": "In our tests on 21 metals, its reflectance near 633 nm missed the measured one by 4 percentage points in the median, but by 19 to 28 in copper, TiN and AuAl₂, and in an earlier test by 38 in VN."}, "notes": ["The spectrum is that of independent particles, without local fields or spin–orbit coupling. The free electrons' damping isn't calculated, but taken as 0.1 eV. The transitions between bands are smeared by 0.1 eV, and their lifetimes, which would smooth peaks and dips, are left out.", "A reflectance is a flat surface's at normal incidence, and the colour is that of its mirror reflection in daylight. They and ε are means over polarisations. The film is free-standing and has that mean ε, and the sunlight is AM1.5G. The sphere is far smaller than the wavelength, and a value for a range is a mean over photon energy.", "These are the figures of the magnetic order that is given, and can change much with that order. The plasma energy and colour can be far off if the moments are false. r²SCAN misplaces the f levels of La, so the transitions from or to them are unreliable.", "The lowest plasmon is taken as the first energy at which ε₁ rises through zero with an ε₂ under 2, or under 5 if that zero is sharp. The strongest peak of energy loss can lie far higher. Over 8 eV ε₁ often grazes zero, so the plasmon can be many eV wide, and another zero could have counted. Its energy hasn't been tested against measurement.", "The remaining notes are on the crystal's structure and ground state.", "Without a U, r²SCAN can turn an insulating oxide or halide with moments into a metal.", "r²SCAN can give a metal moments that are too large, or that the real one lacks, and can choose the wrong order."], "caution": "The crystal's structure or ground state is in some doubt; see the notes after the results.", "structure": {"cell": {"a": 8.561}, "sites": [["Ba", "8c", 0.25, 0.25, 0.25], ["La", "4a", 0, 0, 0], ["Pd", "4b", 0.5, 0.5, 0.5], ["O", "24e", 0.2702, 0, 0]], "relaxed_in": "r²SCAN", "starting_structure": "a calculated one from the Alexandria database"}, "values": {"unscreened_plasma_energy_of_free_electrons_eV": 1.35, "lowest_plasmon_eV": 22.45, "interband_onset_eV": null, "reflectance_percent": {"450 nm": 25, "550 nm": 19, "633 nm": 15, "650 nm": 15}, "permittivity_at_633_nm": {"ε1": 5.3, "ε2": 0.27}, "interband_ε2": {"0.5 eV": 4.2, "0.75 eV": 2.0, "1 eV": 2.2, "1.25 eV": 0.94, "1.5 eV": 0.47, "2 eV": 0.16, "3 eV": 3.8, "5 eV": 2.7}, "colour_CIELAB": {"L*": 50, "a*": 1, "b*": -12, "C*": 12}, "sunlight_absorbed_by_an_opaque_piece_percent": 82, "daylight_through_a_10_nm_film_percent": 90, "absorption_of_a_small_sphere_in_water_um2_per_um3": {"400 to 700 nm": 1.4, "700 to 1350 nm": 3.2}, "mean_interband_ε2_from_800_to_2500_nm": 1.8}, "ground_state": {"method": "r²SCAN", "program": "dft", "energy_above_hull_meV_per_atom": 58, "magnetic_order": "ferromagnetic"}, "notes_on_the_results": {"notes": ["The mean ε₁ first rises through zero at 0.72 eV, but with an ε₂ of 2.5 that is too damped to count as a plasmon. With such a loss a zero counts only if its width is under a fifth of its energy, and this one's width is 0.24 eV, which depends on the assumed damping. The lowest zero that is sharp, or has little loss, is the plasmon at 22.45 eV.", "Up to 8 eV, the mean ε₂ of the transitions between bands has local peaks of 8.8 at 3.4 eV and 5.9 at 7.2 eV. It is already over 1 at 0.3 eV, the lowest energy that is looked at, so no onset is given. But it falls under 1 higher up. Counting only energies below 5 eV, it stays there longest from 1.23 eV, and that stretch ends at 2.86 eV. A clear window, in which it stays under 1 just above the plasmon, is looked for only where the plasmon lies under 5 eV.", "Between 0.5 and 5 eV, a small sphere of it in water absorbs with its most prominent peak at 0.62 eV, where its cross-section for each volume is 17 μm² per μm³ and ε is −2.4 + 3.5i. By 5 eV that cross-section has risen further, to 31. The sphere's plasmon needs ε₁ near −3.5 and a small ε₂.", "The remaining notes are on the crystal's structure and ground state.", "The Pd ions lie on a symmetry axis and, by a rough count from the net moment, may have their d level partly filled. Uniform strains that split it led to no clearly lower state, but no run started from a Jahn–Teller distortion that alternates from ion to ion. So r²SCAN could have missed a gap that needs such a distortion, or an order of the orbitals or charges."]}, "run_times": {"this_property": ["r²SCAN single point with independent-particle optics (10 atoms, 8×8×8 k-mesh, 118 bands, k·p interpolation between the k-points, spin-polarised): 63 s on 4 vCPUs (AMD EPYC)."]}}